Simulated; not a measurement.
{"formula": "Na2C2O4", "space_group": "P2_1/c", "property": "infrared spectrum", "method": {"name": "r²SCAN, from the harmonic vibrations at Γ and the Born charges", "program": "dft", "known_error": "In our tests of r²SCAN on 200 measured infrared and Raman lines of 41 crystals, half of the frequencies were within 1.6% and nine in ten within 7%, soft ones worst, but no intensity was compared with a measurement."}, "notes": ["By symmetry, the optical modes are 12Ag + 12Bg, seen in Raman spectra alone; and 11Au + 10Bu, seen in infrared spectra alone.", "Only a few kinds of bond are examined in naming a mode's motion, so it may also stretch others.", "The lines are at their harmonic, transverse frequencies. Stability away from Γ wasn't calculated. Intensities are areas, averaged over directions and for a mole of the formula as it's written. A relative one has the largest as 100, and is null where symmetry forbids the line. Brackets give the direction of the field that is absorbed. Only the main shares of the kinetic energy are given.", "The remaining notes are on the crystal's structure and ground state.", "The gap in r²SCAN is typically 20 to 30% too narrow, by our tests."], "caution": "The crystal's structure or ground state is in some doubt; see the notes after the results.", "values": {"infrared_active_lines": 21, "strongest_line_cm-1": 1642, "its_intensity_km_per_mol": 1506, "total_intensity_km_per_mol": 3034, "highest_polar_longitudinal_frequency_cm-1": 1742, "lines": [{"frequency_cm-1": 61, "symmetry": "Au (∥ b)", "relative_intensity": 0, "raman_active": false, "kinetic_energy": "O 45%, Na 36%, C 18%", "motion": "shifts C₂O₄ groups"}, {"frequency_cm-1": 71, "symmetry": "Bu (⊥ b)", "relative_intensity": 0, "raman_active": false, "kinetic_energy": "O 51%, Na 28%, C 20%", "motion": "shifts C₂O₄ groups"}, {"frequency_cm-1": 95, "symmetry": "Bg", "relative_intensity": null, "raman_active": true, "kinetic_energy": "Na 56%, O 41%"}, {"frequency_cm-1": 97, "symmetry": "Ag", "relative_intensity": null, "raman_active": true, "kinetic_energy": "Na 54%, O 44%"}, {"frequency_cm-1": 125, "symmetry": "Ag", "relative_intensity": null, "raman_active": true, "kinetic_energy": "O 80%, Na 19%", "motion": "turns C₂O₄ groups"}, {"frequency_cm-1": 132, "symmetry": "Au (∥ b)", "relative_intensity": 3, "raman_active": false, "kinetic_energy": "Na 49%, O 43%"}, {"frequency_cm-1": 137, "symmetry": "Bg", "relative_intensity": null, "raman_active": true, "kinetic_energy": "O 71%, Na 27%", "motion": "turns C₂O₄ groups"}, {"frequency_cm-1": 143, "symmetry": "Bg", "relative_intensity": null, "raman_active": true, "kinetic_energy": "O 83%", "motion": "turns C₂O₄ groups"}, {"frequency_cm-1": 146, "symmetry": "Ag", "relative_intensity": null, "raman_active": true, "kinetic_energy": "O 61%, Na 35%", "motion": "turns C₂O₄ groups"}, {"frequency_cm-1": 150, "symmetry": "Bu (⊥ b)", "relative_intensity": 6, "raman_active": false, "kinetic_energy": "Na 66%, O 25%"}, {"frequency_cm-1": 158, "symmetry": "Au (∥ b)", "relative_intensity": 2, "raman_active": false, "kinetic_energy": "O 82%", "motion": "bends C₂O₄ groups"}, {"frequency_cm-1": 166, "symmetry": "Bg", "relative_intensity": null, "raman_active": true, "kinetic_energy": "O 52%, Na 42%", "motion": "turns C₂O₄ groups"}, {"frequency_cm-1": 172, "symmetry": "Ag", "relative_intensity": null, "raman_active": true, "kinetic_energy": "O 58%, Na 35%", "motion": "turns C₂O₄ groups"}, {"frequency_cm-1": 173, "symmetry": "Au (∥ b)", "relative_intensity": 0, "raman_active": false, "kinetic_energy": "O 55%, C 23%, Na 23%", "motion": "shifts C₂O₄ groups"}, {"frequency_cm-1": 174, "symmetry": "Bu (⊥ b)", "relative_intensity": 0, "raman_active": false, "kinetic_energy": "O 98%", "motion": "bends C₂O₄ groups"}, {"frequency_cm-1": 201, "symmetry": "Au (∥ b)", "relative_intensity": 0, "raman_active": false, "kinetic_energy": "Na 71%, O 22%"}, {"frequency_cm-1": 227, "symmetry": "Bu (⊥ b)", "relative_intensity": 10, "raman_active": false, "kinetic_energy": "Na 65%, O 27%"}, {"frequency_cm-1": 227, "symmetry": "Ag", "relative_intensity": null, "raman_active": true, "kinetic_energy": "Na 84%"}, {"frequency_cm-1": 231, "symmetry": "Ag", "relative_intensity": null, "raman_active": true, "kinetic_energy": "Na 71%, O 27%"}, {"frequency_cm-1": 239, "symmetry": "Bg", "relative_intensity": null, "raman_active": true, "kinetic_energy": "Na 72%, O 26%"}, {"frequency_cm-1": 258, "symmetry": "Bg", "relative_intensity": null, "raman_active": true, "kinetic_energy": "Na 87%"}, {"frequency_cm-1": 266, "symmetry": "Bu (⊥ b)", "relative_intensity": 2, "raman_active": false, "kinetic_energy": "Na 68%, O 24%"}, {"frequency_cm-1": 269, "symmetry": "Au (∥ b)", "relative_intensity": 10, "raman_active": false, "kinetic_energy": "Na 66%, O 25%"}, {"frequency_cm-1": 359, "symmetry": "Au (∥ b)", "relative_intensity": 0, "raman_active": false, "kinetic_energy": "O 90%", "motion": "bends C₂O₄ groups"}, {"frequency_cm-1": 363, "symmetry": "Bu (⊥ b)", "relative_intensity": 0, "raman_active": false, "kinetic_energy": "O 92%", "motion": "bends C₂O₄ groups"}, {"frequency_cm-1": 476, "symmetry": "Ag", "relative_intensity": null, "raman_active": true, "kinetic_energy": "O 88%", "motion": "bends C₂O₄ groups"}, {"frequency_cm-1": 478, "symmetry": "Bg", "relative_intensity": null, "raman_active": true, "kinetic_energy": "O 87%", "motion": "bends C₂O₄ groups"}, {"frequency_cm-1": 495, "symmetry": "Bu (⊥ b)", "relative_intensity": 8, "raman_active": false, "kinetic_energy": "C 71%, O 29%", "motion": "bends C₂O₄ groups"}, {"frequency_cm-1": 499, "symmetry": "Au (∥ b)", "relative_intensity": 0, "raman_active": false, "kinetic_energy": "C 69%, O 30%", "motion": "bends C₂O₄ groups"}, {"frequency_cm-1": 577, "symmetry": "Ag", "relative_intensity": null, "raman_active": true, "kinetic_energy": "O 82%, C 18%", "motion": "bends C₂O₄ groups"}, {"frequency_cm-1": 583, "symmetry": "Bg", "relative_intensity": null, "raman_active": true, "kinetic_energy": "O 81%, C 18%", "motion": "bends C₂O₄ groups"}, {"frequency_cm-1": 771, "symmetry": "Bu (⊥ b)", "relative_intensity": 8, "raman_active": false, "kinetic_energy": "O 71%, C 29%", "motion": "bends C₂O₄ groups"}, {"frequency_cm-1": 781, "symmetry": "Au (∥ b)", "relative_intensity": 1, "raman_active": false, "kinetic_energy": "O 74%, C 26%", "motion": "bends C₂O₄ groups"}, {"frequency_cm-1": 873, "symmetry": "Ag", "relative_intensity": null, "raman_active": true, "kinetic_energy": "C 70%, O 30%", "motion": "bends C₂O₄ groups"}, {"frequency_cm-1": 873, "symmetry": "Bg", "relative_intensity": null, "raman_active": true, "kinetic_energy": "C 75%, O 25%", "motion": "bends C₂O₄ groups"}, {"frequency_cm-1": 882, "symmetry": "Ag", "relative_intensity": null, "raman_active": true, "kinetic_energy": "O 51%, C 49%"}, {"frequency_cm-1": 885, "symmetry": "Bg", "relative_intensity": null, "raman_active": true, "kinetic_energy": "O 57%, C 43%", "motion": "stretches C–C"}, {"frequency_cm-1": 1335, "symmetry": "Bu (⊥ b)", "relative_intensity": 28, "raman_active": false, "kinetic_energy": "O 56%, C 44%", "motion": "stretches C–O symmetrically"}, {"frequency_cm-1": 1362, "symmetry": "Au (∥ b)", "relative_intensity": 6, "raman_active": false, "kinetic_energy": "O 55%, C 45%", "motion": "stretches C–O symmetrically"}, {"frequency_cm-1": 1443, "symmetry": "Bg", "relative_intensity": null, "raman_active": true, "kinetic_energy": "C 59%, O 41%", "motion": "stretches C–O symmetrically"}, {"frequency_cm-1": 1444, "symmetry": "Ag", "relative_intensity": null, "raman_active": true, "kinetic_energy": "C 60%, O 40%", "motion": "stretches C–O symmetrically"}, {"frequency_cm-1": 1627, "symmetry": "Ag", "relative_intensity": null, "raman_active": true, "kinetic_energy": "C 75%, O 25%", "motion": "stretches C–O antisymmetrically"}, {"frequency_cm-1": 1642, "symmetry": "Au (∥ b)", "relative_intensity": 100, "raman_active": false, "kinetic_energy": "C 70%, O 30%", "motion": "stretches C–O antisymmetrically"}, {"frequency_cm-1": 1654, "symmetry": "Bu (⊥ b)", "relative_intensity": 16, "raman_active": false, "kinetic_energy": "C 69%, O 30%", "motion": "stretches C–O antisymmetrically"}, {"frequency_cm-1": 1657, "symmetry": "Bg", "relative_intensity": null, "raman_active": true, "kinetic_energy": "C 74%, O 26%", "motion": "stretches C–O antisymmetrically"}]}, "structure": {"cell": {"a": 3.435, "b": 5.245, "c": 10.347, "beta": 92.44}, "sites": [["Na", "4e", 0.2005, 0.0565, 0.1439], ["C", "4e", 0.3851, 0.0429, 0.4361], ["O", "4e", 0.2752, 0.2292, 0.9301], ["O", "4e", 0.3276, 0.6224, 0.8496]], "relaxed_in": "r²SCAN", "starting_structure": "a measured one from the Crystallography Open Database"}, "ground_state": {"method": "r²SCAN", "program": "dft", "energy_above_hull_meV_per_atom": 22, "magnetic_order": "none"}, "notes_on_the_results": {"notes": ["The Born charges, as means over directions and each element's atoms, are 1.11 for Na, 1.40 for C and −1.26 for O. A line's dipole needn't follow from the mean Born charges, since their principal values run from 0.43 to 2.45 for C and from −2.13 to −0.71 for O.", "The remaining notes are on the crystal's structure and ground state.", "Learned potentials relaxed some other structures of this formula and put them higher, and DFT didn't calculate them, so one may still be lower."]}, "run_times": {"this_property": ["r²SCAN DFPT Γ-point phonons, permittivity and Born charges with their ground state (16 atoms, 56 k-points, further k-points of its own for the field's response): 22 s on 16 vCPUs (AMD EPYC)."]}}